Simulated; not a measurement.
{"formula": "CuSeO3", "space_group": "P2_1/c", "property": "band gap", "method": {"name": "HSE06, without phonons or spin–orbit coupling", "program": "dft", "known_error": "In our tests on nine magnetic oxides of copper, HSE06's gap was always wider than the measured one, by 1.4 eV on average."}, "notes": ["Whether the gap is direct is judged in the zone of the magnetic cell, which is twice as large as the crystal's primitive cell and folds its bands.", "Excitations within a partly filled d shell can absorb light far below this gap.", "The remaining notes are on the crystal's structure and ground state.", "r²SCAN can choose the wrong magnetic order, or give one to a crystal that really has none."], "structure": {"cell": {"a": 7.726, "b": 8.307, "c": 10.634, "beta": 127.54}, "sites": [["Cu", "4e", 0.0564, 0.2041, 0.0279], ["Cu", "4e", 0.2963, 0.0983, 0.8847], ["Se", "4e", 0.1475, 0.0335, 0.3294], ["Se", "4e", 0.4053, 0.6367, 0.2095], ["O", "4e", 0.0279, 0.5689, 0.3696], ["O", "4e", 0.0384, 0.0604, 0.6594], ["O", "4e", 0.1619, 0.221, 0.4104], ["O", "4e", 0.2499, 0.6981, 0.6604], ["O", "4e", 0.3532, 0.2209, 0.2293], ["O", "4e", 0.4586, 0.5829, 0.3888]], "relaxed_in": "r²SCAN", "starting_structure": "a measured one from the Crystallography Open Database"}, "values": {"band_gap_eV": 3.64, "gap_type": "direct", "least_direct_gap_eV": 3.64, "sizes_of_the_largest_moments_within_atomic_spheres_μB": {"Cu": 0.77}}, "measured": ["Measured on CuSeO3 (phase not stated): band gap 3.9 eV.", "Measured: ordered moment 0.46 μB (monoclinic, for Cu, 1.5 K, neutron diffraction)."], "ground_state": {"method": "r²SCAN", "program": "dft", "energy_above_hull_meV_per_atom": 0, "band_gap_eV": 1.32, "magnetic_order": "antiferromagnetic"}, "run_times": {"this_property": ["HSE06 single point with band energies (80 atoms, 6 k-points, bands at 2 k-points, spin-polarised): 2.2 min on 32 vCPUs (AMD EPYC)."]}}